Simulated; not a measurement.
{"material": "amorphous SiO₂/largely crystalline HfO₂ with an oxide layer of 50% Al and 50% Mg", "family": "dipole layers between amorphous silica and largely crystalline hafnia", "design": {"dopant": "Al", "codopant": "Mg", "share": 50}, "added_cations_1e14_per_cm2": {"Al": 3.63, "Mg": 3.63}, "method": "Learned potentials made this structure. NEP89 quenched the two films, and PET-MAD relaxed them, and then, with every mass set to 25 u, melted the middle of the stack at 5000 K, held it at 3200 K for 4.5 ps, cooled it to 1400 K in 9 ps and then to 100 K, and relaxed it. r²SCAN at 500 eV (PAW, Γ point, dipole correction) then relaxed it for up to 12 steps, towards 0.12 eV/Å. Atoms tagged 0 stayed where the potentials put them, and those tagged 2 moved as one body. The undoped stacks' and crystalline oxides' values were calculated beforehand in the DFT code, with the same PAW files. A threshold shift is the vacuum step of a blank, which is the same stack with a layer of HfO₂, less this stack's.", "check_against_measurements": "This method missed its check: for six elements, differences between mean shifts were 0.32 V off, where 0.25 was allowed and predicting no change gives 0.44. That supports a large change's direction, and not its size. The other quantities are unchecked. Measured with Al alone, in other stacks: +40 mV for each 10¹⁴/cm² (Suarez-Segovia et al., IEEE Electron Device Letters), and +0.12 V for 0.56 nm of its oxide (Zheng et al., IEEE Transactions on Electron Devices, 2022).", "limits": "There is no silicon channel, gate metal or fixed charge, and the layer was put at the interface by hand. The potentials have no explicit long-range electrostatics. PET-MAD's energies favour large dipoles more than r²SCAN's do, so it probably exaggerates differences between layers. The slab's free faces can set its gap. The melt's height is fixed by an assumed volume for each oxide, which the added thickness mostly repeats.", "note": "This is one small glass. Its step scatters from glass to glass by 0.6 to 1.2 V, depending on the layer, so only the mean of many is a prediction. A state's shares are as the DFT code divides it among the atoms, and another division would give other shares.", "zero_of_the_shifts": "The blank only adds HfO₂ to HfO₂, which should shift nothing, yet its vacuum step lies 0.26 ± 0.05 V from that of the stack with no layer, for an unknown cause. So the zero of these shifts is unsure by about that much, and those from the blank were mostly more negative than the measured ones.", "threshold_shift_of_all_cells_V": {"mean": -0.264, "standard_error": 0.083, "cells": 128, "mean_from_the_stack_with_no_layer": 0.0}, "r2SCAN": {"vacuum_step_hafnia_less_silica_eV": -2.121, "slab_gap_eV": 3.519, "highest_filled_state_shares": {"Si": 0.03, "O": 0.94, "Hf": 0.01, "Al": 0.0, "Mg": 0.02}, "lowest_empty_state_shares": {"Si": 0.0, "O": 0.4, "Hf": 0.6, "Al": 0.0, "Mg": 0.0}, "threshold_shift_V": 0.702, "largest_force_left_eV_per_angstrom": 0.089, "dopants": {"Al": {"effective_coordination_number": 3.93, "oxygen_bond_angstrom": 1.768, "share_of_its_oxygens_on_Si": 0.46, "share_of_its_oxygens_on_Hf": 0.38}, "Mg": {"effective_coordination_number": 4.27, "oxygen_bond_angstrom": 2.029, "share_of_its_oxygens_on_Si": 0.63, "share_of_its_oxygens_on_Hf": 0.58}}, "Si_O_Si_bridges": 40, "oxygens_on_one_Si": 17, "O_O_bonds": 0}, "structure_from_the_learned_potentials": {"cell_angstrom": [10.5, 10.5, 28.0], "elements": "Si O O Si Si Si Si O O Si Si O Si O O O O O O Si O O Si O O O O Si O Si O Si O O O O O O Si O O O Si O Si O Si Si O Si O Si Si O O Si O O O O O O O Si O Si O O O O O O O O O Hf Hf Hf O O O Hf O Hf O Hf O Hf Hf Hf O O O Hf O O Hf Hf O O Hf Hf O O O Hf O O Hf O O Hf O O O O O Hf Hf O O Hf O O Hf O O Hf Hf O O O O O O O O O O O Hf O O O Al Mg O O Al Mg Al Al O O O O O Mg O O Mg O", "tags": "000110000011010101110110011001011111011101001111100011011110010010101010121212222212222122112112112121211122111211212122112212222111211211211122111111111111111111", "positions_angstrom": [[0.76, 0.581, 5.845], [4.452, 4.374, 8.011], [8.65, 3.185, 6.734], [3.942, 1.972, 10.904], [9.17, 3.906, 10.426], [4.683, 7.5, 6.545], [5.706, 1.906, 5.938], [0.191, 9.733, 6.552], [2.17, 0.05, 5.193], [8.631, 1.666, 6.145], [7.214, 6.183, 10.755], [4.075, 7.892, 10.48], [9.533, 9.768, 7.694], [9.446, 5.817, 16.705], [4.379, 6.017, 5.932], [10.236, 4.491, 11.583], [1.183, 1.844, 6.77], [0.122, 0.554, 11.524], [8.186, 7.098, 11.666], [5.39, 9.243, 13.68], [5.341, 3.475, 5.673], [5.726, 10.306, 9.456], [3.678, 3.326, 15.85], [3.704, 10.429, 7.448], [3.813, 7.754, 7.9], [5.94, 9.51, 12.115], [7.76, 4.625, 10.741], [9.352, 4.511, 7.338], [2.787, 3.875, 6.034], [0.094, 3.997, 13.172], [4.206, 8.718, 5.554], [8.106, 6.246, 15.801], [9.911, 10.204, 9.241], [8.474, 7.018, 14.458], [9.203, 2.298, 10.322], [5.434, 1.513, 11.384], [7.197, 1.58, 5.395], [5.654, 6.005, 11.25], [3.303, 4.237, 9.176], [7.696, 7.425, 16.926], [8.646, 0.603, 7.388], [3.768, 3.573, 10.597], [1.56, 3.396, 6.982], [2.054, 3.38, 8.527], [3.05, 7.423, 9.28], [0.95, 2.652, 12.948], [4.393, 6.927, 11.741], [1.304, 1.175, 12.44], [1.569, 7.894, 9.56], [7.62, 7.162, 7.693], [9.89, 1.242, 5.152], [4.726, 0.668, 8.478], [6.269, 0.123, 10.992], [2.794, 1.328, 11.835], [8.622, 8.436, 7.69], [9.39, 0.676, 10.456], [7.196, 6.78, 9.218], [3.676, 1.383, 9.433], [6.739, 5.392, 15.736], [9.582, 4.357, 8.934], [0.354, 4.46, 6.703], [2.906, 6.349, 12.191], [4.675, 0.869, 5.218], [4.265, 4.461, 6.387], [7.894, 0.225, 10.918], [3.661, 10.243, 5.823], [2.83, 5.755, 9.498], [8.454, 5.859, 7.109], [5.021, 7.5, 13.163], [5.608, 1.663, 7.555], [3.934, 9.724, 13.946], [6.298, 7.531, 6.806], [4.719, 5.058, 19.212], [6.489, 1.523, 22.846], [7.446, 8.555, 19.029], [5.051, 1.522, 21.32], [6.004, 1.051, 15.959], [10.306, 5.017, 21.316], [6.163, 10.27, 21.033], [8.934, 5.016, 22.784], [3.637, 6.777, 20.841], [10.301, 1.521, 21.317], [9.903, 3.163, 17.041], [5.048, 8.523, 21.326], [3.635, 10.275, 20.838], [7.636, 10.27, 22.418], [8.895, 3.261, 20.833], [3.315, 6.714, 18.727], [7.639, 6.769, 22.418], [7.64, 3.266, 22.416], [4.724, 3.382, 17.15], [9.308, 3.623, 14.076], [3.678, 8.527, 22.798], [0.763, 4.912, 17.395], [7.508, 4.948, 18.608], [8.889, 6.771, 20.833], [3.46, 10.401, 18.674], [8.345, 10.389, 18.756], [1.237, 8.522, 22.845], [4.039, 4.593, 14.96], [2.386, 6.771, 22.422], [8.598, 3.255, 18.775], [6.172, 3.27, 21.025], [10.052, 1.708, 19.196], [7.32, 10.102, 16.889], [3.532, 3.225, 18.814], [0.922, 3.269, 21.025], [6.495, 5.018, 22.846], [0.61, 1.392, 17.439], [0.252, 8.738, 15.553], [2.394, 8.618, 18.791], [2.388, 3.269, 22.419], [10.048, 10.223, 17.753], [2.019, 10.409, 16.894], [0.915, 6.771, 21.032], [4.806, 8.503, 19.166], [0.913, 10.272, 21.032], [8.634, 6.742, 18.708], [2.384, 10.272, 22.422], [8.93, 8.521, 22.788], [5.882, 8.288, 15.212], [5.972, 8.551, 17.488], [3.679, 1.522, 22.794], [3.644, 3.268, 20.837], [4.641, 6.539, 15.019], [6.164, 6.772, 21.034], [1.242, 5.019, 22.845], [10.3, 8.522, 21.318], [5.055, 5.019, 21.321], [10.075, 5.009, 19.107], [2.162, 3.37, 16.595], [10.144, 8.036, 18.976], [8.886, 10.272, 20.831], [0.988, 5.061, 13.971], [2.208, 1.63, 18.72], [6.49, 8.52, 22.848], [2.231, 4.849, 18.828], [4.767, 10.222, 17.125], [1.237, 1.525, 22.847], [7.458, 1.656, 18.734], [0.86, 8.618, 17.389], [4.714, 6.779, 17.148], [3.683, 5.02, 22.79], [8.929, 1.516, 22.791], [9.207, 7.702, 12.973], [7.807, 9.033, 15.116], [6.419, 10.492, 14.385], [4.679, 1.516, 19.257], [10.397, 10.091, 14.513], [1.143, 6.654, 10.962], [1.762, 6.592, 13.609], [9.072, 2.578, 15.427], [0.415, 7.326, 12.666], [10.079, 1.11, 15.487], [7.43, 2.365, 15.931], [9.065, 9.39, 13.609], [4.031, 1.831, 15.308], [2.866, 0.189, 15.059], [2.83, 7.115, 14.873], [1.362, 0.201, 13.741], [5.882, 4.964, 17.52], [1.648, 6.691, 17.304]]}, "structure_after_r2SCAN": {"cell_angstrom": [10.5, 10.5, 28.0], "elements": "Si O O Si Si Si Si O O Si Si O Si O O O O O O Si O O Si O O O O Si O Si O Si O O O O O O Si O O O Si O Si O Si Si O Si O Si Si O O Si O O O O O O O Si O Si O O O O O O O O O Hf Hf Hf O O O Hf O Hf O Hf O Hf Hf Hf O O O Hf O O Hf Hf O O Hf Hf O O O Hf O O Hf O O Hf O O O O O Hf Hf O O Hf O O Hf O O Hf Hf O O O O O O O O O O O Hf O O O Al Mg O O Al Mg Al Al O O O O O Mg O O Mg O", "tags": "000110000011010101110110011001011111011101001111100011011110010010101010121212222212222122112112112121211122111211212122112212222111211211211122111111111111111111", "positions_angstrom": [[0.76, 0.581, 5.845], [4.452, 4.374, 8.011], [8.65, 3.185, 6.734], [3.918, 1.953, 10.903], [9.049, 3.864, 10.365], [4.683, 7.5, 6.545], [5.706, 1.906, 5.938], [0.191, 9.733, 6.552], [2.17, 0.05, 5.193], [8.631, 1.666, 6.145], [7.045, 6.092, 10.649], [3.828, 7.903, 10.461], [9.533, 9.768, 7.694], [9.169, 5.683, 16.451], [4.379, 6.017, 5.932], [10.116, 4.422, 11.529], [1.183, 1.844, 6.77], [0.036, 0.661, 11.496], [8.004, 6.99, 11.564], [5.222, 9.133, 13.492], [5.341, 3.475, 5.673], [5.713, 10.273, 9.418], [3.44, 3.193, 15.559], [3.704, 10.429, 7.448], [3.813, 7.754, 7.9], [5.902, 9.364, 11.987], [7.612, 4.543, 10.638], [9.352, 4.511, 7.338], [2.787, 3.875, 6.034], [-0.07, 3.958, 13.117], [4.206, 8.718, 5.554], [7.85, 6.146, 15.541], [9.895, 10.195, 9.245], [8.273, 6.978, 14.258], [9.055, 2.27, 10.214], [5.388, 1.431, 11.4], [7.197, 1.58, 5.395], [5.457, 5.926, 11.044], [3.309, 4.22, 9.166], [7.435, 7.299, 16.681], [8.646, 0.603, 7.388], [3.784, 3.557, 10.584], [1.56, 3.396, 6.982], [2.054, 3.38, 8.527], [2.922, 7.4, 9.184], [0.913, 2.684, 13.002], [4.192, 6.815, 11.592], [1.241, 1.22, 12.414], [1.397, 7.774, 9.344], [7.62, 7.162, 7.693], [9.89, 1.242, 5.152], [4.726, 0.668, 8.478], [6.231, 0.059, 10.957], [2.722, 1.381, 11.813], [8.622, 8.436, 7.69], [9.317, 0.676, 10.416], [7.106, 6.737, 9.156], [3.665, 1.364, 9.434], [6.472, 5.311, 15.442], [9.582, 4.357, 8.934], [0.354, 4.46, 6.703], [2.732, 6.197, 12.093], [4.675, 0.869, 5.218], [4.265, 4.461, 6.387], [7.849, 0.187, 10.908], [3.661, 10.243, 5.823], [2.793, 5.73, 9.464], [8.454, 5.859, 7.109], [4.861, 7.374, 12.985], [5.608, 1.663, 7.555], [3.751, 9.618, 13.639], [6.298, 7.531, 6.806], [4.432, 4.908, 18.92], [6.188, 1.373, 22.548], [7.17, 8.426, 18.772], [4.75, 1.372, 21.022], [5.772, 0.982, 15.764], [10.005, 4.867, 21.018], [5.862, 10.12, 20.735], [8.633, 4.866, 22.486], [3.336, 6.627, 20.542], [10.0, 1.371, 21.019], [9.681, 3.026, 16.773], [4.747, 8.373, 21.028], [3.334, 10.125, 20.539], [7.335, 10.12, 22.12], [8.594, 3.111, 20.534], [3.035, 6.568, 18.433], [7.338, 6.619, 22.12], [7.338, 3.116, 22.118], [4.49, 3.25, 16.86], [9.081, 3.517, 13.88], [3.377, 8.377, 22.5], [0.505, 4.776, 17.089], [7.23, 4.806, 18.336], [8.588, 6.621, 20.535], [3.185, 10.251, 18.385], [8.084, 10.251, 18.48], [0.936, 8.372, 22.547], [3.78, 4.479, 14.684], [2.085, 6.621, 22.124], [8.311, 3.109, 18.466], [5.871, 3.12, 20.726], [9.75, 1.551, 18.902], [7.061, 9.996, 16.657], [3.251, 3.082, 18.505], [0.622, 3.119, 20.727], [6.194, 4.868, 22.548], [0.348, 1.242, 17.177], [0.047, 8.616, 15.272], [2.116, 8.465, 18.533], [2.087, 3.119, 22.121], [9.798, 10.065, 17.487], [1.77, 10.254, 16.661], [0.614, 6.621, 20.734], [4.523, 8.39, 18.878], [0.612, 10.122, 20.733], [8.364, 6.591, 18.433], [2.083, 10.122, 22.124], [8.629, 8.371, 22.49], [5.682, 8.206, 14.991], [5.719, 8.435, 17.22], [3.378, 1.372, 22.496], [3.343, 3.118, 20.538], [4.44, 6.407, 14.775], [5.863, 6.622, 20.736], [0.941, 4.869, 22.547], [9.999, 8.372, 21.02], [4.754, 4.869, 21.023], [9.802, 4.857, 18.818], [1.944, 3.219, 16.333], [9.87, 7.883, 18.7], [8.584, 10.122, 20.533], [0.7, 5.075, 13.992], [1.923, 1.491, 18.46], [6.189, 8.37, 22.55], [1.949, 4.702, 18.535], [4.481, 10.091, 16.81], [0.936, 1.375, 22.548], [7.173, 1.51, 18.492], [0.605, 8.47, 17.123], [4.483, 6.648, 16.893], [3.382, 4.87, 22.492], [8.628, 1.366, 22.493], [9.054, 7.629, 12.79], [7.629, 8.978, 14.879], [6.213, 10.434, 14.211], [4.397, 1.371, 18.949], [10.227, 10.001, 14.261], [0.995, 6.536, 10.773], [1.559, 6.534, 13.472], [8.825, 2.452, 15.202], [0.257, 7.243, 12.471], [9.789, 0.966, 15.241], [7.206, 2.305, 15.792], [8.898, 9.322, 13.362], [3.825, 1.703, 15.032], [2.757, -0.023, 14.906], [2.653, 7.079, 14.703], [1.24, 0.168, 13.65], [5.62, 4.843, 17.245], [1.388, 6.551, 17.024]]}, "run_times": ["melt and quench of 2 cells with the learned potential PET-MAD, 64 runs (162 atoms): 2,383 to 5,736 s each on 4 vCPUs (AMD EPYC, Intel Xeon).", "r²SCAN relaxation, 128 runs (162 atoms): 90 to 1,083 s each on 16 vCPUs (AMD EPYC, Intel Xeon).", "HSE06 single point, 4 runs (162 atoms): 473 to 665 s each on 16 vCPUs (AMD EPYC, Intel Xeon)."]}